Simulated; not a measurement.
{"subject": "A step of wet etching: the Si–O bond of Si(NH₂)₃–OSiH₃, attacked in water by H₃PO₄, with 3 further water molecules", "context": "The cluster is a free molecule that stands for one site of silicon oxynitride, with no lattice to hold it. The etchant is met in hot phosphoric acid. Clusters and etchants are crossed systematically, so this needn't be a workable etch, and one step's rate isn't a film's etch rate.", "cluster_smiles": "N[Si:1](N)(N)[O:2][SiH3]", "etchant_smiles": "[OH:3]P(O)(O)=O", "numbered_atoms": "1 is the centre, 2 leaves it, and 3 or an atom like it attacks. Protons on N, O, S and halogens are free to move, so the names are of the starting forms.", "total_charge": 0, "method": {"search": "A learned potential (OrbMol-v2), with a correction for the solvent that we fitted to DFT, searched at random for the complexes, intermediates and saddles, with protons passing directly or by way of the other molecules. It kept only paths on which the named etchant breaks the named bond, though a water may bind the centre too, and which leave the cluster's other bonds whole. So an attack by another of the molecules, on another bond or on a capping group may be faster. Most of that search ran on a quicker network that we taught to copy the potential, which then refined the lowest. All structures are closed shells, so no path by way of radicals, or of the solid's own electrons and holes, was searched.", "structures_and_vibrations": "B3LYP-D4 in PySCF, in a C-PCM continuum of water with SMD's radii (but at least 2 Å for metals), then converged the lowest candidates, followed each saddle downhill to both its ends by relaxations in short steps, and gave the vibrations, by differences of its forces. Its basis is def2-SVP on H to F, and def2-TZVP on heavier atoms without the main groups' f functions, with diffuse functions on N, chalcogens and halogens. Every structure, vibration and energy here is from DFT or beyond. ", "energies": "Final energies are single points by PySCF, in the def2-TZVPD basis with density fitting, in SMD's continuum of water at 25 °C, with SMD18's radii for Br and I and at least 2 Å for each metal. Elements past Kr have def2's scalar-relativistic core potentials, and there is no other relativity, no spin–orbit coupling and no counterpoise correction. The second continuum is C-PCM, with 1.2 times the van der Waals radii (1.32 Å for H, and at least 2.4 Å for metals) and no surface tensions. The values in a vacuum are on the same structures. There most ions with two or more negative charges don't bind their last electrons, which only the basis holds in. CCSD(T) is a composite estimate of its basis limit in a vacuum, with ωB97M-V's solvation energy added: Hartree–Fock in quadruple zeta, MP2's correlation extrapolated from triple and quadruple zeta (both by PySCF), and Psi4's DLPNO-CCSD(T) less its local MP2 in triple zeta, with its normal cut-offs, but for a tight one on pairs and looser ones on triples. The bases are jun-cc-pV(n+d)Z for H, B to F and Al to Cl, cc-pwCVnZ for the d block, and aug-cc-pwCVnZ less its highest diffuse shell for the heavier p block, with core potentials from Cu on. The d block's outer cores and the heavier p block's d shells are correlated, and other cores are frozen. On 14 small reactions of ours, the local approximation was 0.014 eV (0.6% of their mean size) from canonical CCSD(T) on average, and at most 0.04 eV (3%), and bound every complex a little too weakly.", "charges_and_bond_orders": "Charges, Wiberg's bond orders (both in intrinsic atomic orbitals) and frontier levels are ωB97M-V's in SMD. Atoms are numbered by their lines in that point's own structure, and angles are in degrees.", "free_energies": "A free energy adds to each method's energy the zero-point and thermal terms of a rigid rotor and harmonic oscillator, with Grimme's free-rotor entropy for soft modes, at 1 mol/L. Each state is the lowest arrangement that was found for it, with no symmetry number or entropy of conformers, so values are for one bond. Changes of conformer and of hydrogen bonds, the moves of protons away from an intermediate's centre or within the reactants' and products' complexes, and a metal's uptake of water are all taken to be fast.", "barriers_and_rates": "The barrier is the largest rise in free energy along the path, from the separate reactants, their complex, or any intermediate that is reached before that rise's top. B3LYP-D4, with estimated thermal terms, judges which minima off the path are so reached. But where such a minimum seemed deep enough to raise the barrier, and its way in lay within about 30 kJ/mol of that top, ωB97M-V at 25 °C settles it for all methods. Every method's barrier is along the path that is lowest by ωB97M-V, which needn't be its own lowest. Rates are Eyring's, with no tunnelling or recrossing. The continuum is that of pure water at 25 °C at every temperature, which is a rough stand-in for a hot or concentrated bath, and its own entropy is counted in the energy. Bringing molecules together costs a gas's entropy here, so a barrier from the separate reactants probably grows too fast with temperature, by roughly 15 kJ/mol in 100 K, and these rates give no reliable activation energy."}, "known_errors": "These calculations missed their check against measurements, in every method. On 31 measured rates of molecules in water, ωB97M-V's barriers are 13 kJ/mol (17%) off on average, which is over a hundredfold in rate. It orders 49 of 53 clearly different pairs of molecules' rates rightly, but its differences are about as far off as the measured ones are large. Against 19 etch rates of Si, Ge and their compounds, each taken as one site's barrier, it's 27 kJ/mol (30%) off, and orders only 16 of 21 clear pairs rightly, so it doesn't predict selectivities. Its 22 activation energies are 30 kJ/mol (51%) too low on average. No molecule tested an oxidation, fluoride's attack on Si, or any bond of Si or Ge but Si–O, and nothing tested HfO₂, ZrO₂, a low-k film or any III–V compound but AlN. For Si–O bonds, ωB97M-V's barriers are 13 kJ/mol (19%) too high on average for four methylsiloxanes with H₃O⁺ and OH⁻, but 30 (30%) too low against six etch rates of silica. In our own tests, three new searches in place of the one, with an earlier and less thorough way of following them up, moved 102 barriers by 4 kJ/mol (6%) on average, 13 of them by over 10, and by at most 26. Converging and vibrating the structures again in a triple-zeta basis on every atom moved 21 smaller cases' barriers by 1.2 kJ/mol (1.4%) on average, and by at most 4. The forces leave out the grid's response. Adding it, on a finer grid, moved 34 structures' free energies by 0.3 kJ/mol on average (0.4% of a typical barrier), and by at most 3.", "separate_reactants": {"about": "The zero of every level is the cluster alone at 1 mol/L, and the etchant together with its waters at 1 mol/L, each in the continuum.", "cluster": {"centre": "Si2", "centre's_charge": 1.79, "centre's_neighbours": [{"atoms": "Si2–O5", "group": "O(Si), which leaves", "length_ang": 1.659, "bond_order": 0.67, "charge": -1.03, "hydrogen_bonds_accepted": 0}, {"atoms": "Si2–N1", "group": "NH₂", "length_ang": 1.719, "bond_order": 0.79, "charge": -1.06, "hydrogen_bonds_accepted": 0, "angle_from_the_leaving_atom": 104}, {"atoms": "Si2–N3", "group": "NH₂", "length_ang": 1.704, "bond_order": 0.83, "charge": -1.06, "hydrogen_bonds_accepted": 0, "angle_from_the_leaving_atom": 118}, {"atoms": "Si2–N4", "group": "NH₂", "length_ang": 1.715, "bond_order": 0.81, "charge": -1.06, "hydrogen_bonds_accepted": 0, "angle_from_the_leaving_atom": 103}], "highest_filled_eV": -9.337, "lowest_empty_eV": 0.83}, "etchant_with_its_waters": {"molecules": "H₃PO₄ + 3 H₂O", "highest_filled_eV": -11.023, "imaginary_modes_counted_as_real_per_cm": ["14i"]}}, "mechanism": "associative: the centre takes a new group, and the bond breaks afterwards", "lowest_path_found": [{"point": "the reactants' complex", "molecules": "Si₂H₁₀N₃O⁺ + H₂PO₄⁻ + 3 H₂O", "free_energy_at_25_C_kJ_per_mol": {"ωB97M-V": -8.1, "PBE0-D3(BJ)": -21.0, "r²SCAN-D4": -19.1, "LC-ωPBE-D3(BJ)": -13.7, "ωB97M-V in C-PCM": -5.6}, "energy_without_thermal_terms_by_ωB97M-V_kJ_per_mol": -78.1, "centre": "Si2", "centre's_charge": 1.84, "centre's_neighbours": [{"atoms": "Si2–O5", "group": "O(Si), which leaves", "length_ang": 1.616, "bond_order": 0.77, "charge": -1.0, "hydrogen_bonds_accepted": 0}, {"atoms": "Si2–N1", "group": "NH₂", "length_ang": 1.713, "bond_order": 0.8, "charge": -1.02, "hydrogen_bonds_accepted": 1, "angle_from_the_leaving_atom": 118}, {"atoms": "Si2–N3", "group": "NH₃", "length_ang": 1.822, "bond_order": 0.56, "charge": -0.82, "hydrogen_bonds_accepted": 0, "angle_from_the_leaving_atom": 104}, {"atoms": "Si2–N4", "group": "NH₂", "length_ang": 1.678, "bond_order": 0.9, "charge": -1.05, "hydrogen_bonds_accepted": 0, "angle_from_the_leaving_atom": 110}]}, {"point": "saddle 1", "what": "Between the two ends of its descents, Si2–O11 forms.", "unstable_mode_per_cm": "98i", "that_mode_mostly_changes": ["Si2–O11"], "free_energy_at_25_C_kJ_per_mol": {"ωB97M-V": 5.8, "PBE0-D3(BJ)": -1.2, "r²SCAN-D4": -2.4, "LC-ωPBE-D3(BJ)": 0.3, "ωB97M-V in C-PCM": 10.7}, "energy_without_thermal_terms_by_ωB97M-V_kJ_per_mol": -69.3, "centre": "Si2", "centre's_charge": 1.79, "centre's_neighbours": [{"atoms": "Si2–O5", "group": "O(Si), which leaves", "length_ang": 1.66, "bond_order": 0.67, "charge": -1.02, "hydrogen_bonds_accepted": 0}, {"atoms": "Si2–N1", "group": "NH₂", "length_ang": 1.686, "bond_order": 0.88, "charge": -1.03, "hydrogen_bonds_accepted": 0, "angle_from_the_leaving_atom": 103}, {"atoms": "Si2–N3", "group": "NH₃", "length_ang": 1.848, "bond_order": 0.54, "charge": -0.79, "hydrogen_bonds_accepted": 0, "angle_from_the_leaving_atom": 94}, {"atoms": "Si2–N4", "group": "NH₂", "length_ang": 1.72, "bond_order": 0.8, "charge": -1.0, "hydrogen_bonds_accepted": 1, "angle_from_the_leaving_atom": 102}, {"atoms": "Si2–O11", "group": "O(P)", "length_ang": 2.373, "bond_order": 0.19, "charge": -1.02, "hydrogen_bonds_accepted": 1, "angle_from_the_leaving_atom": 177}]}, {"point": "intermediate 1", "what": "an adduct", "molecules": "Si₂H₁₂PN₃O₅ + 3 H₂O", "free_energy_at_25_C_kJ_per_mol": {"ωB97M-V": -25.1, "PBE0-D3(BJ)": -33.2, "r²SCAN-D4": -34.8, "LC-ωPBE-D3(BJ)": -34.2, "ωB97M-V in C-PCM": -22.4}, "energy_without_thermal_terms_by_ωB97M-V_kJ_per_mol": -108.3, "centre": "Si2", "centre's_charge": 1.77, "centre's_neighbours": [{"atoms": "Si2–O5", "group": "O(Si), which leaves", "length_ang": 1.643, "bond_order": 0.68, "charge": -1.02, "hydrogen_bonds_accepted": 0}, {"atoms": "Si2–N1", "group": "NH₂", "length_ang": 1.744, "bond_order": 0.76, "charge": -1.0, "hydrogen_bonds_accepted": 1, "angle_from_the_leaving_atom": 115}, {"atoms": "Si2–N3", "group": "NH₃", "length_ang": 2.022, "bond_order": 0.4, "charge": -0.77, "hydrogen_bonds_accepted": 0, "angle_from_the_leaving_atom": 87}, {"atoms": "Si2–N4", "group": "NH₂", "length_ang": 1.741, "bond_order": 0.77, "charge": -1.0, "hydrogen_bonds_accepted": 1, "angle_from_the_leaving_atom": 118}, {"atoms": "Si2–O7", "group": "O(P)", "length_ang": 1.787, "bond_order": 0.51, "charge": -0.98, "hydrogen_bonds_accepted": 0, "angle_from_the_leaving_atom": 95}]}, {"point": "saddle 2", "what": "Between the two ends of its descents, H24 moves from O13 to O5 and H26 moves from O7 to O13.", "unstable_mode_per_cm": "411i", "that_mode_mostly_changes": ["O13–H24", "O5–H24"], "free_energy_at_25_C_kJ_per_mol": {"ωB97M-V": 13.0, "PBE0-D3(BJ)": 1.0, "r²SCAN-D4": -3.3, "LC-ωPBE-D3(BJ)": 3.3, "ωB97M-V in C-PCM": 20.1}, "energy_without_thermal_terms_by_ωB97M-V_kJ_per_mol": -67.5, "note": "By ωB97M-V, with the thermal terms, it lies under a neighbouring minimum, and so is no barrier from that side.", "centre": "Si2", "centre's_charge": 1.76, "centre's_neighbours": [{"atoms": "Si2–O5", "group": "OH(Si), which leaves", "length_ang": 1.883, "bond_order": 0.42, "charge": -0.89, "hydrogen_bonds_accepted": 0}, {"atoms": "Si2–N1", "group": "NH₂", "length_ang": 1.705, "bond_order": 0.85, "charge": -1.03, "hydrogen_bonds_accepted": 0, "angle_from_the_leaving_atom": 90}, {"atoms": "Si2–N3", "group": "NH₃", "length_ang": 1.963, "bond_order": 0.45, "charge": -0.76, "hydrogen_bonds_accepted": 0, "angle_from_the_leaving_atom": 178}, {"atoms": "Si2–N4", "group": "NH₂", "length_ang": 1.739, "bond_order": 0.76, "charge": -1.0, "hydrogen_bonds_accepted": 1, "angle_from_the_leaving_atom": 91}, {"atoms": "Si2–O10", "group": "O(P)", "length_ang": 1.67, "bond_order": 0.64, "charge": -0.99, "hydrogen_bonds_accepted": 0, "angle_from_the_leaving_atom": 90}], "other_changing_bonds": [{"atoms": "O5–H24", "length_ang": 1.154, "bond_order": 0.47}, {"atoms": "O7–H26", "length_ang": 1.558, "bond_order": 0.17}, {"atoms": "O13–H24", "length_ang": 1.277, "bond_order": 0.36}, {"atoms": "O13–H26", "length_ang": 1.023, "bond_order": 0.66}]}, {"point": "intermediate 2", "what": "an adduct", "molecules": "Si₂H₁₂PN₃O₅ + 3 H₂O", "free_energy_at_25_C_kJ_per_mol": {"ωB97M-V": 16.1, "PBE0-D3(BJ)": 6.4, "r²SCAN-D4": 3.8, "LC-ωPBE-D3(BJ)": 8.0, "ωB97M-V in C-PCM": 23.1}, "energy_without_thermal_terms_by_ωB97M-V_kJ_per_mol": -68.7, "centre": "Si2", "centre's_charge": 1.76, "centre's_neighbours": [{"atoms": "Si2–O5", "group": "OH(Si), which leaves", "length_ang": 1.936, "bond_order": 0.38, "charge": -0.85, "hydrogen_bonds_accepted": 0}, {"atoms": "Si2–N1", "group": "NH₂", "length_ang": 1.702, "bond_order": 0.86, "charge": -1.03, "hydrogen_bonds_accepted": 0, "angle_from_the_leaving_atom": 89}, {"atoms": "Si2–N3", "group": "NH₃", "length_ang": 1.944, "bond_order": 0.47, "charge": -0.77, "hydrogen_bonds_accepted": 0, "angle_from_the_leaving_atom": 179}, {"atoms": "Si2–N4", "group": "NH₂", "length_ang": 1.735, "bond_order": 0.77, "charge": -1.0, "hydrogen_bonds_accepted": 1, "angle_from_the_leaving_atom": 90}, {"atoms": "Si2–O10", "group": "O(P)", "length_ang": 1.663, "bond_order": 0.65, "charge": -0.99, "hydrogen_bonds_accepted": 0, "angle_from_the_leaving_atom": 89}]}, {"point": "saddle 3", "what": "Between the two ends of its descents, Si2–O5 breaks.", "unstable_mode_per_cm": "89i", "that_mode_mostly_changes": ["Si2–O5"], "free_energy_at_25_C_kJ_per_mol": {"ωB97M-V": 23.4, "PBE0-D3(BJ)": 16.0, "r²SCAN-D4": 14.2, "LC-ωPBE-D3(BJ)": 19.4, "ωB97M-V in C-PCM": 29.7}, "energy_without_thermal_terms_by_ωB97M-V_kJ_per_mol": -58.3, "centre": "Si2", "centre's_charge": 1.79, "centre's_neighbours": [{"atoms": "Si2–O5", "group": "OH(Si), which leaves", "length_ang": 2.44, "bond_order": 0.16, "charge": -0.89, "hydrogen_bonds_accepted": 0}, {"atoms": "Si2–N1", "group": "NH₂", "length_ang": 1.689, "bond_order": 0.88, "charge": -1.03, "hydrogen_bonds_accepted": 0, "angle_from_the_leaving_atom": 82}, {"atoms": "Si2–N3", "group": "NH₃", "length_ang": 1.868, "bond_order": 0.54, "charge": -0.78, "hydrogen_bonds_accepted": 0, "angle_from_the_leaving_atom": 179}, {"atoms": "Si2–N4", "group": "NH₂", "length_ang": 1.718, "bond_order": 0.8, "charge": -1.01, "hydrogen_bonds_accepted": 1, "angle_from_the_leaving_atom": 83}, {"atoms": "Si2–O10", "group": "O(P)", "length_ang": 1.634, "bond_order": 0.7, "charge": -0.98, "hydrogen_bonds_accepted": 0, "angle_from_the_leaving_atom": 82}]}, {"point": "the products' complex", "molecules": "SiH₈PN₃O₄ + SiH₄O + 3 H₂O", "free_energy_at_25_C_kJ_per_mol": {"ωB97M-V": -10.6, "PBE0-D3(BJ)": -18.6, "r²SCAN-D4": -18.0, "LC-ωPBE-D3(BJ)": -20.5, "ωB97M-V in C-PCM": -0.8}, "energy_without_thermal_terms_by_ωB97M-V_kJ_per_mol": -96.2, "centre": "Si2", "centre's_charge": 1.78, "centre's_neighbours": [{"atoms": "Si2–O5", "group": "OH(Si), which leaves", "length_ang": 3.804, "bond_order": 0, "charge": -0.91, "hydrogen_bonds_accepted": 1}, {"atoms": "Si2–N1", "group": "NH₃", "length_ang": 1.855, "bond_order": 0.54, "charge": -0.79, "hydrogen_bonds_accepted": 0}, {"atoms": "Si2–N3", "group": "NH₂", "length_ang": 1.684, "bond_order": 0.9, "charge": -1.01, "hydrogen_bonds_accepted": 0}, {"atoms": "Si2–N4", "group": "NH₃", "length_ang": 1.907, "bond_order": 0.49, "charge": -0.78, "hydrogen_bonds_accepted": 0}, {"atoms": "Si2–O7", "group": "O(P)", "length_ang": 1.798, "bond_order": 0.52, "charge": -1.02, "hydrogen_bonds_accepted": 0}, {"atoms": "Si2–O11", "group": "O(P)", "length_ang": 1.716, "bond_order": 0.63, "charge": -0.99, "hydrogen_bonds_accepted": 1}]}], "another_path": {"mechanism": "associative: the centre takes a new group, and the bond breaks afterwards", "points": ["the reactants' complex", "saddle 1", "intermediate 1", {"point": "saddle 4", "what": "Between the two ends of its descents, Si2–O5 breaks and H15 moves from O10 to O5.", "unstable_mode_per_cm": "65i", "that_mode_mostly_changes": ["Si2–O5"], "free_energy_at_25_C_kJ_per_mol": {"ωB97M-V": 24.2, "PBE0-D3(BJ)": 18.3, "r²SCAN-D4": 17.3, "LC-ωPBE-D3(BJ)": 20.1, "ωB97M-V in C-PCM": 33.9}, "energy_without_thermal_terms_by_ωB97M-V_kJ_per_mol": -49.9, "centre": "Si2", "centre's_charge": 1.8, "centre's_neighbours": [{"atoms": "Si2–O5", "group": "OH(Si), which leaves", "length_ang": 2.522, "bond_order": 0.13, "charge": -0.9, "hydrogen_bonds_accepted": 0}, {"atoms": "Si2–N1", "group": "NH₂", "length_ang": 1.719, "bond_order": 0.8, "charge": -1.01, "hydrogen_bonds_accepted": 1, "angle_from_the_leaving_atom": 80}, {"atoms": "Si2–N3", "group": "NH₃", "length_ang": 1.854, "bond_order": 0.56, "charge": -0.78, "hydrogen_bonds_accepted": 0, "angle_from_the_leaving_atom": 177}, {"atoms": "Si2–N4", "group": "NH₂", "length_ang": 1.685, "bond_order": 0.89, "charge": -1.04, "hydrogen_bonds_accepted": 0, "angle_from_the_leaving_atom": 83}, {"atoms": "Si2–O7", "group": "O(P)", "length_ang": 1.64, "bond_order": 0.7, "charge": -0.98, "hydrogen_bonds_accepted": 0, "angle_from_the_leaving_atom": 80}]}, "the products' complex"]}, "other_minima": [{"point": "intermediate 3", "what": "an adduct", "molecules": "Si₂H₁₂PN₃O₅ + 3 H₂O", "free_energy_at_25_C_kJ_per_mol": {"ωB97M-V": -92.3, "PBE0-D3(BJ)": -95.2, "r²SCAN-D4": -98.3, "LC-ωPBE-D3(BJ)": -104.7, "ωB97M-V in C-PCM": -79.4}, "energy_without_thermal_terms_by_ωB97M-V_kJ_per_mol": -188.7, "centre": "Si2", "centre's_charge": 1.76, "centre's_neighbours": [{"atoms": "Si2–O5", "group": "O(Si), which leaves", "length_ang": 1.695, "bond_order": 0.61, "charge": -1.03, "hydrogen_bonds_accepted": 0}, {"atoms": "Si2–N1", "group": "NH₃", "length_ang": 1.943, "bond_order": 0.47, "charge": -0.76, "hydrogen_bonds_accepted": 0, "angle_from_the_leaving_atom": 89}, {"atoms": "Si2–N3", "group": "NH₃", "length_ang": 1.91, "bond_order": 0.49, "charge": -0.77, "hydrogen_bonds_accepted": 0, "angle_from_the_leaving_atom": 95}, {"atoms": "Si2–N4", "group": "NH₃", "length_ang": 1.954, "bond_order": 0.46, "charge": -0.75, "hydrogen_bonds_accepted": 0, "angle_from_the_leaving_atom": 89}, {"atoms": "Si2–O7", "group": "O(P)", "length_ang": 1.788, "bond_order": 0.52, "charge": -1.02, "hydrogen_bonds_accepted": 0, "angle_from_the_leaving_atom": 98}, {"atoms": "Si2–O11", "group": "O(P)", "length_ang": 1.79, "bond_order": 0.52, "charge": -1.04, "hydrogen_bonds_accepted": 0, "angle_from_the_leaving_atom": 177}]}, {"point": "intermediate 4", "what": "an adduct", "molecules": "Si₂H₁₂PN₃O₅ + 3 H₂O", "free_energy_at_25_C_kJ_per_mol": {"ωB97M-V": -68.0, "PBE0-D3(BJ)": -76.9, "r²SCAN-D4": -77.8, "LC-ωPBE-D3(BJ)": -76.9, "ωB97M-V in C-PCM": -59.7}, "energy_without_thermal_terms_by_ωB97M-V_kJ_per_mol": -162.1, "centre": "Si2", "centre's_charge": 1.8, "centre's_neighbours": [{"atoms": "Si2–O5", "group": "O(Si), which leaves", "length_ang": 1.645, "bond_order": 0.69, "charge": -1.02, "hydrogen_bonds_accepted": 0}, {"atoms": "Si2–N1", "group": "NH₃", "length_ang": 1.955, "bond_order": 0.45, "charge": -0.76, "hydrogen_bonds_accepted": 0, "angle_from_the_leaving_atom": 92}, {"atoms": "Si2–N3", "group": "NH₂", "length_ang": 1.722, "bond_order": 0.81, "charge": -1.01, "hydrogen_bonds_accepted": 1, "angle_from_the_leaving_atom": 123}, {"atoms": "Si2–N4", "group": "NH₃", "length_ang": 1.942, "bond_order": 0.47, "charge": -0.77, "hydrogen_bonds_accepted": 0, "angle_from_the_leaving_atom": 91}, {"atoms": "Si2–O7", "group": "O(P)", "length_ang": 1.666, "bond_order": 0.65, "charge": -0.99, "hydrogen_bonds_accepted": 0, "angle_from_the_leaving_atom": 113}]}], "ways_into_side_wells": [{"from": "intermediate 4", "to": "an adduct", "point": "saddle 5", "what": "Between the two ends of its descents, Si2–O11 forms and H30 moves from O11 to O13.", "unstable_mode_per_cm": "102i", "that_mode_mostly_changes": ["Si2–O11"], "free_energy_at_25_C_kJ_per_mol": {"ωB97M-V": 6.5, "PBE0-D3(BJ)": 0.3, "r²SCAN-D4": -4.0, "LC-ωPBE-D3(BJ)": -3.0, "ωB97M-V in C-PCM": 19.4}, "energy_without_thermal_terms_by_ωB97M-V_kJ_per_mol": -84.1, "centre": "Si2", "centre's_charge": 1.77, "centre's_neighbours": [{"atoms": "Si2–O5", "group": "O(Si), which leaves", "length_ang": 1.677, "bond_order": 0.65, "charge": -1.02, "hydrogen_bonds_accepted": 0}, {"atoms": "Si2–N1", "group": "NH₃", "length_ang": 1.977, "bond_order": 0.46, "charge": -0.75, "hydrogen_bonds_accepted": 0, "angle_from_the_leaving_atom": 85}, {"atoms": "Si2–N3", "group": "NH₃", "length_ang": 1.896, "bond_order": 0.5, "charge": -0.77, "hydrogen_bonds_accepted": 0, "angle_from_the_leaving_atom": 100}, {"atoms": "Si2–N4", "group": "NH₂", "length_ang": 1.772, "bond_order": 0.71, "charge": -0.99, "hydrogen_bonds_accepted": 1, "angle_from_the_leaving_atom": 94}, {"atoms": "Si2–O7", "group": "O(P)", "length_ang": 1.744, "bond_order": 0.57, "charge": -1.01, "hydrogen_bonds_accepted": 0, "angle_from_the_leaving_atom": 161}, {"atoms": "Si2–O11", "group": "OH(P)", "length_ang": 2.288, "bond_order": 0.2, "charge": -0.86, "hydrogen_bonds_accepted": 0, "angle_from_the_leaving_atom": 93}], "other_changing_bonds": [{"atoms": "O11–H30", "length_ang": 1.031, "bond_order": 0.64}, {"atoms": "O13–H30", "length_ang": 1.528, "bond_order": 0.19}]}, {"from": "an adduct", "to": "intermediate 3", "point": "saddle 6", "what": "Between the two ends of its descents, H26 moves from O14 to N4 and H28 moves from O13 to O14.", "unstable_mode_per_cm": "288i", "that_mode_mostly_changes": ["O14–H28", "N4–H26", "O13–H28"], "free_energy_at_25_C_kJ_per_mol": {"ωB97M-V": -7.0, "PBE0-D3(BJ)": -23.4, "r²SCAN-D4": -30.3, "LC-ωPBE-D3(BJ)": -24.0, "ωB97M-V in C-PCM": 11.3}, "energy_without_thermal_terms_by_ωB97M-V_kJ_per_mol": -94.2, "centre": "Si2", "centre's_charge": 1.75, "centre's_neighbours": [{"atoms": "Si2–O5", "group": "O(Si), which leaves", "length_ang": 1.7, "bond_order": 0.61, "charge": -1.03, "hydrogen_bonds_accepted": 0}, {"atoms": "Si2–N1", "group": "NH₃", "length_ang": 2.005, "bond_order": 0.43, "charge": -0.75, "hydrogen_bonds_accepted": 0, "angle_from_the_leaving_atom": 86}, {"atoms": "Si2–N3", "group": "NH₃", "length_ang": 1.951, "bond_order": 0.46, "charge": -0.76, "hydrogen_bonds_accepted": 0, "angle_from_the_leaving_atom": 94}, {"atoms": "Si2–N4", "group": "NH₂", "length_ang": 1.822, "bond_order": 0.63, "charge": -0.94, "hydrogen_bonds_accepted": 1, "angle_from_the_leaving_atom": 93}, {"atoms": "Si2–O7", "group": "O(P)", "length_ang": 1.81, "bond_order": 0.5, "charge": -1.04, "hydrogen_bonds_accepted": 0, "angle_from_the_leaving_atom": 173}, {"atoms": "Si2–O11", "group": "O(P)", "length_ang": 1.828, "bond_order": 0.48, "charge": -0.98, "hydrogen_bonds_accepted": 1, "angle_from_the_leaving_atom": 98}], "other_changing_bonds": [{"atoms": "N4–H26", "length_ang": 1.512, "bond_order": 0.27}, {"atoms": "O13–H28", "length_ang": 1.11, "bond_order": 0.53}, {"atoms": "O14–H26", "length_ang": 1.08, "bond_order": 0.58}, {"atoms": "O14–H28", "length_ang": 1.338, "bond_order": 0.32}]}], "net_reaction": {"about": "That bond's reaction with the neutral reagent, between separate molecules in the continuum with no explicit water, each at 1 mol/L but for water, which is pure. The form of N[Si](N)(N)OP(=O)(O)O that is used has NH₃(Si) and O(P) in place of the named form's NH₂(Si) and OH(P), since none was found that is clearly lower by ωB97M-V. Against eight measured equilibria, ωB97M-V's net reactions are 28 kJ/mol (109%) too favourable for the four in which HF replaces a borate's OH, and 6 (47%) off on average for the rest.", "smiles": "N[Si](N)(N)O[SiH3] + O=P(O)(O)O >> N[Si](N)(N)OP(=O)(O)O + O[SiH3]", "free_energy_at_25_C_kJ_per_mol": {"ωB97M-V": -27.8, "PBE0-D3(BJ)": -32.3, "r²SCAN-D4": -31.1, "LC-ωPBE-D3(BJ)": -33.9, "CCSD(T)": -26.2, "ωB97M-V in C-PCM": -14.1}, "energy_without_thermal_terms_by_ωB97M-V_kJ_per_mol": -39.9}, "other_saddles_or_held_points": {"about": "These are the structures' own B3LYP-D4 energies, with no thermal terms, above the reactants' complex. None is on the paths above.", "list": [{"between": ["intermediate 4", "intermediate 1"], "is_a_saddle": true, "energy_kJ_per_mol": -3.0, "changing_bonds_ang": ["N–H 1.58", "O–H 1.29", "O–H 1.06", "O–H 1.14"]}, {"between": ["intermediate 3", "an adduct"], "is_a_saddle": true, "energy_kJ_per_mol": 16.6, "changing_bonds_ang": ["O–H 1.18", "O–H 1.03", "O–H 1.23", "O–H 1.54"]}, {"between": ["an adduct", "a side reaction's product"], "is_a_saddle": true, "energy_kJ_per_mol": 24.7, "changing_bonds_ang": ["N–Si 2.34", "O–H 1.22", "O–H 1.60", "O–H 1.19"]}, {"between": ["the reactants' complex", "intermediate 4"], "is_a_saddle": true, "energy_kJ_per_mol": 29.3, "changing_bonds_ang": ["Si–O 3.03"]}, {"between": ["the products' complex", "a side reaction's product"], "is_a_saddle": true, "energy_kJ_per_mol": 31.4, "changing_bonds_ang": ["Si–O 2.50", "N–Si 3.05"]}, {"between": ["the products' complex", "intermediate 4"], "is_a_saddle": true, "energy_kJ_per_mol": 46.1, "changing_bonds_ang": ["Si–O 2.44", "O–H 1.57"]}]}, "starts_in_the_search": 9938, "series": ["Si–OSiH₃, with OH or NH₂ on the centre, in which what changes is the number of NH₂ groups on the centre", "Si(NH₂)₃ bound to SiH₃ through a bridge, in which what changes is the bridge", "Si(NH₂)₃–OSiH₃ with each etchant"], "structures_ang": {"the separate cluster": ["N 0.515 0.556 1.552", "Si 0.456 -0.465 0.170", "N 1.905 -0.155 -0.669", "N 0.337 -2.172 0.287", "O -0.969 -0.055 -0.574", "Si -1.861 1.277 -0.934", "H 1.341 0.540 2.148", "H -0.322 0.682 2.118", "H 2.292 0.783 -0.733", "H 2.198 -0.735 -1.451", "H 1.093 -2.695 0.724", "H -0.562 -2.594 0.513", "H -2.486 1.834 0.292", "H -1.013 2.325 -1.558", "H -2.925 0.875 -1.884"], "the reactants' complex": ["N 1.643 -0.711 0.242", "Si 0.493 -1.451 -0.791", "N -0.203 -0.006 -1.657", "N -0.663 -2.280 0.098", "O 1.051 -2.388 -1.983", "Si 2.231 -3.063 -2.916", "O 0.660 1.296 1.898", "P -0.317 2.292 1.106", "O -0.971 3.120 2.293", "O 0.463 3.245 0.246", "O -1.360 1.455 0.386", "O -2.367 1.536 3.892", "O -2.403 -0.442 1.985", "O 1.696 2.069 -1.889", "H 2.088 -1.331 0.922", "H 0.994 0.544 1.325", "H 0.527 0.678 -1.969", "H -0.776 -0.258 -2.470", "H -1.198 -1.822 0.839", "H -1.164 -3.070 -0.304", "H 3.559 -2.753 -2.336", "H 2.132 -2.504 -4.284", "H 2.021 -4.528 -2.952", "H -2.068 0.226 1.328", "H 1.272 2.559 -1.136", "H -2.478 0.757 3.290", "H -3.266 1.858 4.062", "H -1.525 2.563 2.923", "H -0.798 0.547 -0.987", "H -3.294 -0.674 1.682", "H 1.654 2.674 -2.644", "H 2.365 -0.139 -0.201"], "saddle 1": ["N 0.490 0.414 -2.150", "Si -0.807 0.386 -1.073", "N -1.623 -1.268 -0.957", "N -0.957 1.216 0.427", "O -2.033 1.072 -1.957", "Si -2.577 2.359 -2.808", "O -0.065 -2.998 0.589", "P 0.858 -1.925 1.093", "O 0.493 -1.502 2.590", "O 2.311 -2.525 1.258", "O 0.876 -0.685 0.212", "O -1.903 -0.350 2.555", "O 4.114 -0.785 2.031", "O 2.790 1.163 0.687", "H 0.395 0.806 -3.082", "H 1.414 0.058 -1.938", "H -1.810 -1.630 -1.900", "H -2.539 -1.189 -0.498", "H -0.116 1.323 0.990", "H -1.465 2.100 0.384", "H -1.698 2.616 -3.977", "H -2.604 3.572 -1.952", "H -3.949 2.062 -3.281", "H -1.088 -2.007 -0.441", "H -0.421 -1.085 2.651", "H 3.027 -1.877 1.562", "H -1.724 0.214 1.754", "H -2.575 -0.990 2.273", "H 4.982 -0.941 1.629", "H 3.749 0.018 1.575", "H 2.402 1.846 1.254", "H 2.049 0.529 0.499"], "intermediate 1": ["N 0.015 -0.203 -2.567", "Si -0.185 0.503 -0.984", "N 0.929 2.073 -1.601", "N -1.408 1.639 -0.490", "O 1.031 0.179 0.073", "Si 2.086 -0.043 1.281", "O -1.209 -0.867 -0.464", "P -1.175 -2.163 0.375", "O -0.206 -3.201 -0.312", "O -2.527 -2.756 0.550", "O -0.455 -1.860 1.749", "O 1.689 -2.315 -1.878", "O -1.569 -0.123 3.317", "O -1.047 2.281 2.206", "H 1.197 -1.527 -2.250", "H -0.741 -0.811 -2.881", "H 0.519 2.619 -2.365", "H 1.851 1.762 -1.921", "H -2.351 1.264 -0.396", "H -1.453 2.551 -0.942", "H 1.493 0.302 2.595", "H 3.260 0.846 1.062", "H 2.572 -1.443 1.307", "H -2.534 -0.211 3.347", "H 0.557 -2.857 -0.883", "H -1.116 2.080 1.229", "H 1.795 -2.928 -2.622", "H -1.396 0.780 2.935", "H 1.101 2.726 -0.830", "H -0.925 -1.188 2.350", "H -0.118 2.516 2.354", "H 0.322 0.377 -3.345"], "saddle 2": ["N 1.131 -1.983 1.296", "Si 0.223 -0.678 0.680", "N -1.403 -1.777 0.714", "N -0.607 0.544 1.597", "O 1.782 0.376 0.594", "Si 2.596 1.191 1.818", "O 1.055 0.259 -3.122", "P -0.205 0.265 -2.290", "O -0.414 1.766 -1.790", "O 0.073 -0.584 -0.982", "O -1.454 -0.263 -2.940", "O -3.410 -0.505 -1.104", "O 3.019 0.070 -1.476", "O -2.440 1.883 -0.103", "H 0.744 -2.897 1.506", "H 2.137 -1.952 1.421", "H -2.186 -1.321 0.219", "H -1.733 -2.012 1.656", "H -1.264 0.234 2.312", "H -0.117 1.368 1.939", "H 2.772 0.296 2.982", "H 1.810 2.381 2.213", "H 3.901 1.590 1.250", "H 2.381 0.244 -0.383", "H -1.231 1.892 -1.212", "H 2.312 0.156 -2.209", "H -1.251 -2.667 0.231", "H -4.264 -0.782 -1.468", "H 3.650 0.795 -1.611", "H -2.774 -0.470 -1.869", "H -1.852 1.449 0.570", "H -2.982 1.132 -0.438"], "intermediate 2": ["N 1.115 -1.979 1.305", "Si 0.192 -0.695 0.675", "N -1.422 -1.778 0.702", "N -0.611 0.548 1.581", "O 1.796 0.387 0.612", "Si 2.628 1.182 1.849", "O 1.030 0.236 -3.153", "P -0.209 0.249 -2.298", "O -0.415 1.752 -1.804", "O 0.097 -0.586 -0.981", "O -1.473 -0.289 -2.913", "O -3.419 -0.506 -1.080", "O 3.077 0.106 -1.517", "O -2.446 1.896 -0.121", "H 0.735 -2.900 1.503", "H 2.122 -1.944 1.423", "H -2.204 -1.324 0.200", "H -1.758 -2.007 1.644", "H -1.264 0.253 2.306", "H -0.112 1.373 1.904", "H 2.806 0.254 2.985", "H 1.832 2.357 2.266", "H 3.925 1.591 1.271", "H 2.343 0.277 -0.293", "H -1.231 1.884 -1.227", "H 2.366 0.174 -2.228", "H -1.272 -2.673 0.225", "H -4.263 -0.822 -1.434", "H 3.676 0.855 -1.665", "H -2.781 -0.479 -1.845", "H -1.863 1.463 0.555", "H -2.997 1.147 -0.446"], "saddle 3": ["N 0.972 -1.898 1.411", "Si -0.054 -0.767 0.689", "N -1.616 -1.791 0.702", "N -0.699 0.614 1.482", "O 1.990 0.566 0.694", "Si 2.916 1.121 1.957", "O 1.027 0.156 -3.135", "P -0.214 0.192 -2.292", "O -0.451 1.707 -1.859", "O 0.114 -0.578 -0.926", "O -1.468 -0.403 -2.871", "O -3.458 -0.565 -1.104", "O 3.205 0.181 -1.598", "O -2.540 1.913 -0.245", "H 0.682 -2.864 1.543", "H 1.980 -1.791 1.449", "H -2.370 -1.362 0.118", "H -2.007 -1.927 1.643", "H -1.232 0.423 2.333", "H -0.070 1.394 1.659", "H 3.712 0.021 2.557", "H 1.979 1.661 2.968", "H 3.834 2.184 1.479", "H 2.458 0.426 -0.190", "H -1.288 1.855 -1.317", "H 2.441 0.189 -2.242", "H -1.462 -2.730 0.317", "H -4.267 -0.977 -1.440", "H 3.754 0.942 -1.839", "H -2.804 -0.553 -1.857", "H -1.976 1.505 0.461", "H -3.089 1.157 -0.548"], "the products' complex": ["N 1.582 1.087 -1.700", "Si 0.128 0.510 -0.702", "N -1.381 1.098 -1.164", "N -0.056 -1.083 -1.733", "O -2.395 -0.482 1.966", "Si -3.626 0.576 1.642", "O 0.428 1.777 0.539", "P 0.861 0.740 1.679", "O -0.149 0.623 2.785", "O 2.297 0.876 2.082", "O 0.649 -0.478 0.600", "O 2.889 -2.148 -0.068", "O 3.860 0.520 -0.101", "O -1.883 -2.414 0.025", "H 1.657 0.683 -2.640", "H 2.488 0.891 -1.205", "H -1.541 -0.090 2.322", "H -2.000 0.656 -1.837", "H -0.371 -0.940 -2.699", "H -0.764 -1.676 -1.250", "H -4.304 0.128 0.403", "H -4.616 0.573 2.751", "H -3.106 1.955 1.472", "H 3.420 0.719 0.768", "H 3.443 -1.349 -0.170", "H 0.807 -1.636 -1.775", "H 2.058 -1.776 0.283", "H -2.755 -2.697 -0.289", "H -1.768 1.947 -0.764", "H 4.668 1.052 -0.130", "H -2.069 -1.749 0.729", "H 1.547 2.107 -1.820"], "saddle 4": ["N 0.738 -1.515 0.790", "Si -0.544 -0.377 0.926", "N 0.177 0.738 2.220", "N -2.023 -0.750 1.640", "O -1.452 -1.815 -0.936", "Si -2.221 -3.257 -1.199", "O -0.580 0.721 -0.292", "P -0.144 1.066 -1.797", "O -0.762 2.380 -2.150", "O -0.449 -0.144 -2.641", "O 1.437 1.293 -1.703", "O 1.908 2.484 0.817", "O 2.724 -0.892 -1.095", "O -0.282 4.178 -0.040", "H -1.103 -1.270 -1.710", "H 1.239 -1.712 1.659", "H 0.935 1.335 1.813", "H 0.569 0.244 3.031", "H -2.382 -0.214 2.427", "H -2.756 -1.257 1.155", "H -3.016 -3.542 0.018", "H -1.243 -4.354 -1.415", "H -3.110 -3.161 -2.383", "H 3.561 -0.690 -0.649", "H 0.488 3.734 0.365", "H 2.086 -1.129 -0.366", "H 1.929 2.121 -0.094", "H 2.820 2.741 1.024", "H -0.522 1.394 2.593", "H 1.978 0.451 -1.548", "H -0.499 3.600 -0.806", "H 0.500 -2.400 0.345"], "intermediate 3": ["N 1.664 -1.111 -1.030", "Si 0.365 0.204 -0.432", "N 1.556 0.767 0.951", "N -0.857 1.605 0.171", "O 0.976 1.284 -1.586", "Si 0.655 1.717 -3.129", "O -0.922 -0.526 -1.437", "P -1.472 -1.508 -0.281", "O -1.284 -2.960 -0.629", "O -2.848 -1.117 0.193", "O -0.337 -0.971 0.722", "O -2.615 0.422 2.412", "O 1.174 -3.822 0.129", "O -0.042 0.945 3.372", "H 1.647 -2.003 -0.506", "H 1.473 -1.358 -2.006", "H 2.297 0.089 1.157", "H 1.041 0.900 1.846", "H -1.537 1.809 -0.567", "H -0.383 2.490 0.369", "H -0.728 2.244 -3.264", "H 0.814 0.567 -4.057", "H 1.613 2.781 -3.517", "H 1.479 -4.501 -0.490", "H -3.398 0.982 2.520", "H -1.405 1.356 1.006", "H -2.796 -0.158 1.625", "H -0.972 0.774 3.098", "H 2.029 1.649 0.727", "H 0.252 -3.598 -0.165", "H -0.065 1.806 3.815", "H 2.626 -0.760 -1.017"], "intermediate 4": ["N 1.716 -0.081 -1.264", "Si 0.420 0.782 -0.080", "N 1.638 0.934 1.128", "N -0.893 1.541 1.133", "O 0.117 1.962 -1.186", "Si -0.634 2.397 -2.577", "O -0.531 -0.571 -0.279", "P -1.315 -1.772 0.414", "O -0.685 -3.054 -0.058", "O -2.786 -1.588 0.177", "O -1.059 -1.563 1.980", "O 1.999 -2.793 -0.028", "O 1.560 -1.643 2.462", "O -3.541 1.006 0.011", "H 2.024 -0.990 -0.881", "H 1.299 -0.291 -2.176", "H 2.624 0.907 0.873", "H 1.668 -0.720 2.128", "H -1.844 1.497 0.721", "H -0.704 2.522 1.357", "H -2.106 2.278 -2.429", "H -0.190 1.520 -3.691", "H -0.275 3.802 -2.875", "H 1.858 -2.183 1.694", "H 2.466 -3.604 -0.278", "H -0.949 1.035 2.024", "H 1.028 -2.996 -0.105", "H -3.317 0.039 0.025", "H 1.504 1.569 1.913", "H -0.095 -1.672 2.246", "H -3.548 1.249 -0.927", "H 2.552 0.482 -1.452"], "saddle 5": ["N 1.490 -0.478 -2.259", "Si 0.334 0.696 -1.166", "N 0.423 1.956 -2.580", "N -0.699 1.604 -0.050", "O 1.750 1.065 -0.348", "Si 2.443 1.185 1.128", "O -1.011 -0.200 -1.821", "P -1.264 -1.523 -0.958", "O -1.095 -2.748 -1.796", "O -2.508 -1.411 -0.125", "O 0.063 -1.273 -0.033", "O -2.660 -2.863 2.153", "O -0.215 -1.613 2.487", "O -1.124 0.917 2.604", "H 1.761 -1.300 -1.711", "H 1.048 -0.829 -3.114", "H 0.248 1.552 -3.508", "H 1.339 2.419 -2.628", "H -1.661 1.734 -0.363", "H -0.329 2.517 0.216", "H 1.783 2.231 1.950", "H 3.865 1.558 0.934", "H 2.373 -0.107 1.853", "H -1.040 -2.154 2.511", "H -2.637 -3.807 1.934", "H -0.959 1.123 1.635", "H -2.674 -2.394 1.278", "H -0.521 -0.689 2.683", "H -0.271 2.702 -2.457", "H -0.025 -1.421 0.983", "H -0.591 1.564 3.091", "H 2.363 -0.015 -2.526"], "saddle 6": ["N 1.533 -0.463 -2.193", "Si 0.251 0.556 -1.035", "N 0.340 1.927 -2.420", "N -0.882 1.578 -0.039", "O 1.624 1.135 -0.216", "Si 2.614 0.785 1.027", "O -1.088 -0.245 -1.953", "P -1.195 -1.544 -1.025", "O -0.814 -2.804 -1.743", "O -2.497 -1.584 -0.261", "O 0.018 -0.993 -0.093", "O -2.545 -2.637 2.177", "O -0.350 -1.257 2.445", "O -1.180 1.035 2.477", "H 1.895 -1.271 -1.681", "H 1.113 -0.829 -3.052", "H 0.740 1.637 -3.318", "H 0.891 2.732 -2.105", "H -1.827 1.620 -0.424", "H -0.560 2.545 0.028", "H 1.932 0.951 2.337", "H 3.772 1.713 0.981", "H 3.121 -0.611 0.943", "H -1.168 -1.857 2.470", "H -2.436 -3.600 2.130", "H -1.047 1.255 1.428", "H -2.596 -2.325 1.228", "H -0.724 -0.219 2.564", "H -0.600 2.280 -2.630", "H -0.099 -1.237 1.461", "H -0.583 1.631 2.955", "H 2.348 0.094 -2.463"]}, "run_times": ["search by a learned potential (OrbMol-v2) plus a model of solvation (32 atoms): 1,119 s on 32 vCPUs (AMD EPYC).", "convergence of saddles, with the descents to their ends, by B3LYP-D4 in C-PCM water, in PySCF, 28 runs (32 atoms): 123 to 2,492 s each on 16 vCPUs (AMD EPYC, Intel Xeon).", "relaxation of the lowest candidates by B3LYP-D4 in C-PCM water, in PySCF, 6 runs (32 atoms): 478 to 732 s each on 16 vCPUs (AMD EPYC, Intel Xeon).", "vibrations by B3LYP-D4 in C-PCM water, in PySCF, 12 runs (32 atoms): 871 to 1,358 s each on 32 vCPUs (AMD EPYC, Intel Xeon).", "def2-TZVPD single points in PySCF, in four functionals in SMD water, and in ωB97M-V also in C-PCM and a vacuum, 14 runs (32 atoms): 695 to 1,158 s each on 8 vCPUs (AMD EPYC, Intel Xeon).", "search by a learned potential (OrbMol-v2) plus a model of solvation, 6 runs (15 to 17 atoms): 94 to 428 s each on 16 vCPUs (AMD EPYC, Intel Xeon).", "relaxation of the lowest candidates by B3LYP-D4 in C-PCM water, in PySCF, 5 runs (6 to 17 atoms): 17 to 290 s each on 4 vCPUs (AMD EPYC, Intel Xeon).", "vibrations by B3LYP-D4 in C-PCM water, in PySCF, 4 runs (15 to 17 atoms): 116 to 262 s each on 16 vCPUs (AMD EPYC).", "def2-TZVPD single points in PySCF, in four functionals in SMD water, and in ωB97M-V also in C-PCM and a vacuum, 6 runs (6 to 17 atoms): 39 to 296 s each on 4 vCPUs (AMD EPYC, Intel Xeon).", "search by a learned potential (OrbMol-v2) plus a model of solvation, 2 runs (6 to 8 atoms): 18 to 161 s each on 4 vCPUs (AMD EPYC).", "vibrations by B3LYP-D4 in C-PCM water, in PySCF, 2 runs (6 to 8 atoms): 21 to 79 s each on 4 vCPUs (AMD EPYC).", "relaxation of the lowest candidates by B3LYP-D4 in C-PCM water, in PySCF (17 atoms): 192 s on 8 vCPUs (Intel Xeon)."]}